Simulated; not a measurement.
{"formula": "BeSiAs2", "space_group": "I-42d", "property": "point defect", "of": {"defect": "Si vacancy"}, "method": {"name": "r²SCAN supercell at one k-point, searched from several starting structures in PBEsol, corrected for its size, and set against HSE06's band edges", "program": "VASP 6.6.1, with our DFT code for the band edges and the permittivity, and pydefect 0.10.1 for the correction", "known_error": "This sort of defect wasn't checked systematically, but donors' levels deeper than 0.1 eV were 0.4 eV from measured ones on average, and anion vacancies' 0.6 eV; formation energies were 0.5 eV off for Schottky and Frenkel pairs, nearly all in halides, and a like calculation of neutral oxygen vacancies was 0.8 eV off."}, "notes": ["Charges from +2 to −4 were calculated, in a supercell of 48 atoms whose images lie 10.0 Å apart. There, at one mean-value k-point, away from Γ, VASP relaxed 44 defect structures with PBEsol, and then, with r²SCAN, the best at each charge that the defect held. A relaxation stops, often at its first step in the second functional, once it is predicted to gain under 4 meV more in the first or 8 meV in the second, and that gain is counted. One that runs out of steps may have up to 50 meV left. The size correction (after Kumagai and Oba) uses a static permittivity of 10.5 to 10.8 by axis.", "The remaining notes are on the crystal's structure and ground state.", "The gap in r²SCAN is typically 20 to 30% too narrow, by our tests."], "caution": "Some of these results are doubtful; see the notes after them.", "values": {"host_band_gap_eV": 1.66, "stable_charges": [2, 1, 0, -2, -3], "further_charges_may_be_stable": true, "transition_levels": [{"charges": "+2/+1", "above_valence_band_eV": 0.04, "below_conduction_band_eV": 1.62}, {"charges": "+1/0", "above_valence_band_eV": 0.47, "below_conduction_band_eV": 1.19}, {"charges": "0/-2", "above_valence_band_eV": 1.26, "below_conduction_band_eV": 0.4}, {"charges": "-2/-3", "above_valence_band_eV": 1.6, "below_conduction_band_eV": 0.06}], "formation_energy_with_fermi_level_at_valence_band_top_eV": {"+2": 1.93, "+1": 1.96, "0": 2.43, "-1": 3.79, "-2": 4.94, "-3": 6.54, "-4": 8.65}, "formation_energy_with_fermi_level_in_mid_gap_eV": 2.43, "growth_for_these_energies": {"favours_the_defect": "most", "chemical_potentials_from_elements_at_0_K_eV": {"Si": -0.47}, "in_equilibrium_with": ["solid BeAs₂ (structure by analogy)"]}, "opposite_growth": {"chemical_potentials_from_elements_at_0_K_eV": {"Si": 0.0}, "in_equilibrium_with": ["elemental Si"], "adds_to_formation_energy_eV": 0.47}, "unpaired_electrons": {"+2": 0, "+1": 1, "0": 0, "-2": null, "-3": 1}, "capture_of_a_carrier": {"charge_before": -2, "captures": "hole", "zero_phonon_line_eV": 1.15, "relaxation_energy_eV": 0.13, "mean_phonon_energy_meV": 35, "huang_rhys_factor": 3.7, "classical_barrier_to_nonradiative_capture_eV": 2.01, "emission_peak_if_radiative_eV": 1.02, "emission_width_at_300_K_eV": 0.21}}, "structure": {"cell": {"a": 5.334, "c": 10.646}, "sites": [["Be", "4a", 0, 0, 0], ["Si", "4b", 0, 0, 0.5], ["As", "8d", 0.2331, 0.25, 0.125]], "relaxed_in": "r²SCAN", "starting_structure": "a calculated one from the Materials Project"}, "ground_state": {"method": "r²SCAN", "program": "our DFT code", "energy_above_hull_meV_per_atom": 0, "magnetic_order": "none"}, "notes_on_the_results": {"notes": ["Aligned by the mean electrostatic potential, HSE06's valence-band top lies 0.24 eV below r²SCAN's, and its conduction-band bottom 0.10 eV above r²SCAN's, whose gap is 1.32 eV with the supercell's settings. Unless it is said below, a deep level stays put while those edges move, so its depth changes by that edge's shift.", "The level (0/−2) takes more than one electron at once (negative U), and there the charge −1 lies 0.11 eV higher.", "At a charge of −3, with one unpaired electron and 55% of the atoms' spin on two As, its 4 nearest As (at first 2.36 Å away) move about 0.15 Å inwards. At a charge of −2, with two unpaired electrons and 58% of the atoms' spin on three As, its 4 nearest As (at first 2.36 Å away) move about 0.1 Å inwards. At a charge of 0, one As atom nearby moves 2.1 Å, into the empty site, and then has 3 As at 2.48 Å. At a charge of +1, with one unpaired electron and 43% of the atoms' spin on one Si, one As atom nearby moves 2.1 Å, into the empty site, and then has 3 As at 2.48 Å. At a charge of +2, one As atom nearby moves 2.1 Å, into the empty site, and then has 3 As at 2.47 Å.", "At a charge of −2 the defect can capture a hole from the valence-band top, which frees 1.15 eV. The atoms then move, by 1.9 amu^½ Å in mass-weighted distance, and give 0.13 eV to phonons, so the emission peaks at 1.02 eV. By the forces that set off that motion, the phonons' mean energy is 35 meV, and so the Huang–Rhys factor is 3.7. That makes the band 0.16 eV wide at half its height in the cold, and 0.21 eV at 300 K. The two states' parabolas cross 2.0 eV up, which is the classical barrier to capture without light. Any error in HSE06's gap passes into these energies. This capture is at the level (−1/−2), 1.15 eV above the valence-band top and 0.51 eV below the conduction-band bottom. That isn't among the levels above, since the state at a charge of −1 misses being stable by 0.11 eV where it comes nearest. In that state, with three unpaired electrons and 67% of the atoms' spin on four As, its 4 nearest As (at first 2.36 Å away) move about 0.05 Å inwards. Stiff modes rule the phonons' mean energy, so the Huang–Rhys factor is a lower bound. In our tests in GaN, this method's emission peaks were 0.15 to 0.9 eV too low.", "At a charge of −2 or above, the vacancy's holes can bond the anions around it in many ways. So further starting structures brought those anions together, or moved one towards the empty site. The most promising new structures, if any, were also relaxed in r²SCAN, and count where it finds them clearly lower. A still lower one isn't ruled out. The spin isn't settled, since with no unpaired electrons the charge of −2 lies only about 0.09 eV higher than with two. That near the valence-band top, and at so high a charge, (+2/+1) may not lie in the gap at all, given the error of the correction for the cell's size. That near the conduction-band bottom, and at so high a charge, (−2/−3) may not lie in the gap at all, given the error of the correction for the cell's size.", "With the Fermi level at the conduction-band bottom, Be on Si's site and a distant vacancy of Be together cost 2.2 eV less, so there this vacancy may turn into such a pair. The closed shell at a charge of −4 didn't come out stable, but may be, since in r²SCAN the size correction and the valence-band top's move to HSE06's come to over two thirds of its level's height.", "At a charge of −4, where it isn't stable, the last carriers may be the band's own, which only so small a cell holds near the defect. The size correction reaches 3.9 eV, so the energy at a charge of −3 and −4 is less sure. The level (+2/+1) lies inside r²SCAN's own valence band, and would leave the gap if it moved with that edge to HSE06's. The level (−2/−3) lies inside r²SCAN's own conduction band, and would leave the gap if it moved with that edge to HSE06's. Each charge's spin was chosen at a k-point that splits degenerate levels, and in PBEsol unless another came close there, so a higher one may be the true one. At a charge of 0, +1 and +2 it has in effect become As on Si's site beside a vacancy of As. No barrier to that change was calculated, so a plain vacancy may persist, with other levels. Only the nearest neighbours are listed, so longer bonds may be left out."]}, "run_times": {"this_property": ["Our DFT code, r²SCAN single point (8 atoms, 75 k-points): 7 s on 4 vCPUs (AMD EPYC).", "Our DFT code, HSE06 single point with band energies (8 atoms, 5×5×5 k-mesh, bands at 2 k-points): 38 s on 16 vCPUs (AMD EPYC).", "Our DFT code, r²SCAN single point with band energies (8 atoms, 147 k-points, bands at 4 k-points): 8 s on 4 vCPUs (AMD EPYC).", "Our DFT code, r²SCAN DFPT Γ-point phonons, permittivity and Born charges with their ground state (8 atoms, 147 k-points, further k-points of its own for the field's response): 25 s on 16 vCPUs (AMD EPYC).", "pydefect, finite-size charge corrections, 44 runs: 1 to 3 s each on 4 vCPUs (AMD EPYC), summing to 98 s.", "Its runs, timed or not, include those on the perfect crystal, and any on an element, but not those behind its hull of competing phases."]}}